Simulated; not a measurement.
{"formula": "RhSbS4", "space_group": "C2/m", "property": "Seebeck coefficient against doping and temperature", "of": {"carriers": "holes"}, "method": {"name": "Boltzmann equation at a constant relaxation time, on r²SCAN's bands with spin–orbit coupling and without rVV10", "program": "The DFT code and BoltzTraP2 26.3.1", "known_error": "In our only tests with gaps over 1 eV in r²SCAN, on three oxides and TiCoSb, whose gaps reach 2.2 eV, it fell short of all 14 measured coefficients, typically by a third."}, "notes": ["Each mass is that of one parabolic band with as many holes and the same conductivity or Seebeck coefficient. Those are of the holes alone, and count the undoped crystal's own among them.", "The values without an axis are for grains of all orientations side by side. In so low a symmetry the axes are the conductivity's principal ones, which are found anew at each doping and temperature.", "While one sign of carrier conducts, the coefficient depends on how the relaxation time changes with energy, and not on its length. The second set of values has scattering in proportion to the density of states, which in doped crystals missed measurements by more, nearly always falling short, and sometimes had the wrong sign.", "Doping only moves the Fermi level in the static crystal's bands, which is crude at 10²¹ per cm³. Phonon drag and polarons are left out, and whether the crystal can be so doped or so heated isn't calculated.", "The remaining notes are on the crystal's structure and ground state.", "The gap in r²SCAN+rVV10 is typically 20 to 30% too narrow, by our tests."], "caution": "Some of these results are doubtful; see the notes after them.", "values": {"net_doping_per_cm3": [1e+18, 1e+19, 1e+20, 1e+21], "seebeck_coefficient_microvolt_per_K": {"300 K": [700, 502, 308, 137], "600 K": [781, 582, 384, 190], "900 K": [744, 614, 416, 218]}, "seebeck_coefficient_with_scattering_by_density_of_states_microvolt_per_K": {"300 K": [624, 427, 235, 96], "600 K": [741, 543, 347, 170], "900 K": [686, 592, 396, 205]}, "seebeck_coefficient_by_axis_microvolt_per_K": {"best conducting": {"300 K": [653, 455, 261, 166], "600 K": [809, 611, 412, 210], "900 K": [784, 630, 432, 230]}, "second": {"300 K": [755, 557, 359, 96], "600 K": [734, 536, 338, 147], "900 K": [741, 574, 376, 180]}, "third": {"300 K": [689, 491, 294, 110], "600 K": [759, 561, 363, 170], "900 K": [505, 609, 416, 224]}}, "conductivity_over_relaxation_time_1e18_per_ohm_m_s": {"300 K": [0.02, 0.2, 2.0, 19], "600 K": [0.018, 0.18, 1.8, 17], "900 K": [0.017, 0.16, 1.6, 15]}, "conductivity_over_relaxation_time_by_axis_1e18_per_ohm_m_s": {"best conducting": {"300 K": [0.028, 0.28, 2.7, 32], "600 K": [0.031, 0.31, 3.2, 33], "900 K": [0.034, 0.31, 3.1, 31]}, "second": {"300 K": [0.026, 0.26, 2.7, 19], "600 K": [0.017, 0.17, 1.7, 14], "900 K": [0.013, 0.12, 1.2, 11]}, "third": {"300 K": [0.0067, 0.067, 0.67, 5.6], "600 K": [0.005, 0.05, 0.49, 4.4], "900 K": [0.0053, 0.042, 0.41, 3.8]}}, "undoped_seebeck_coefficient_microvolt_per_K": {"600 K": 376, "900 K": 245}, "undoped_seebeck_coefficient_with_scattering_by_density_of_states_microvolt_per_K": {"600 K": 83, "900 K": 18}, "undoped_seebeck_coefficient_by_axis_microvolt_per_K": {"best conducting": {"600 K": 619, "900 K": 444}, "second": {"600 K": -110, "900 K": -317}, "third": {"600 K": 419, "900 K": 487}}, "undoped_conductivity_over_relaxation_time_1e18_per_ohm_m_s": {"600 K": 5.9e-05, "900 K": 0.0066}, "undoped_conductivity_over_relaxation_time_by_axis_1e18_per_ohm_m_s": {"best conducting": {"600 K": 9.2e-05, "900 K": 0.011}, "second": {"600 K": 4.9e-05, "900 K": 0.0054}, "third": {"600 K": 3.6e-05, "900 K": 0.0033}}, "undoped_carriers_of_each_sign_per_cm3": {"600 K": 2100000000000000.0, "900 K": 2.6e+17}, "fermi_level_below_the_valence_band_top_eV": {"300 K": [-0.14, -0.08, -0.02, 0.06], "600 K": [-0.34, -0.22, -0.1, 0.03], "900 K": [-0.56, -0.39, -0.21, -0.01]}, "conductivity_mass_in_electron_masses": {"300 K": [1.4, 1.4, 1.4, 1.5], "600 K": [1.6, 1.6, 1.6, 1.7], "900 K": [1.8, 1.8, 1.8, 1.9]}, "seebeck_mass_in_electron_masses": {"300 K": [5.0, 5.0, 5.0, 5.4], "600 K": [4.6, 4.6, 4.6, 4.4], "900 K": [4.0, 4.0, 3.9, 3.7]}, "highest_power_factor_over_relaxation_time_1e10_W_per_m_K2_s": {"300 K": 36, "600 K": 61, "900 K": 72}, "doping_at_that_power_factor_per_cm3": {"300 K": 9e+20, "600 K": 1e+21, "900 K": 1e+21}, "seebeck_coefficient_at_that_power_factor_microvolt_per_K": {"300 K": 142, "600 K": 190, "900 K": 218}, "gap_of_these_bands_eV": 1.31}, "structure": {"cell": {"a": 11.545, "b": 3.573, "c": 6.148, "beta": 100.78}, "sites": [["Rh", "2a", 0, 0, 0], ["Sb", "2d", 0, 0.5, 0.5], ["S", "4i", 0.1236, 0, 0.3546], ["S", "4i", 0.3873, 0, 0.1127]], "relaxed_in": "r²SCAN+rVV10", "starting_structure": "a calculated one from the Alexandria database"}, "ground_state": {"method": "r²SCAN+rVV10", "program": "dft", "energy_above_hull_meV_per_atom": 0, "magnetic_order": "none"}, "notes_on_the_results": {"notes": ["The undoped crystal's own electrons and holes change the coefficient by 10 μV/K or more up to 10¹⁸ per cm³ at 900 K, and the second set's often at heavier doping and lower temperature too. Those values hang on the gap, and on giving electrons and holes the same relaxation time. r²SCAN usually makes a gap too narrow. HSE06 gives these bands a gap of 1.69 eV.", "The bands have a gap of 1.31 eV, against a gap of 1.31 eV without spin–orbit coupling.", "Within 0.3 eV of their top, the valence bands have maxima at Γ (one valley) and at the zone-boundary point k = (1, 0, 0) (one valley, 0.10 eV lower). Here k is in the reciprocal axes of the conventional cell. Valleys with a barrier of under 15 meV between them count as one. Where two bands cross, the interpolation can make the crossing look like a valley.", "The sums count the calculated bands' states within 1.2 eV of the band edges, with BoltzTraP2's limit on the Fermi function's argument (fd._FD_XMAX) set to 60. For the second set, our script finds the mean squared velocity at each energy in bins of 0.005 meV, on up to eight randomly shifted k-meshes.", "BoltzTraP2 interpolated the bands from 500 k-points that symmetry leaves distinct, and misses further points near the edges by about 1 meV. As a check, the sums were repeated with those further points in the interpolation, with other random shifts. That changes the given tables of Seebeck coefficients and conductivities by 4% or less, with a coefficient's size taken as at least 86 μV/K and at most 500.", "The undoped values hang on the gap, and the coefficient above all on the assumption that electrons and holes have the same relaxation time. At 600 K they hold only for a perfect crystal, since a real one's defects can outnumber so few carriers. At 300 K so few carriers cross the gap that they aren't given.", "The highest power factor is sought among the dopings of 10¹⁷ to 10²¹ per cm³ that give the coefficient the carriers' own sign, and leave the Fermi level within 0.5 eV of the gap. At 600 and 900 K it is still rising at one of those limits."]}, "run_times": {"this_property": ["r²SCAN single point, 2 runs (6 atoms): 6 s (80 k-points) and 9 s (324 k-points) on 4 vCPUs (AMD EPYC).", "r²SCAN single point with band energies, 2 runs (6 atoms, 80 k-points): 6 s (bands at 42 k-points) and 10 s (bands at 142 k-points) on 4 vCPUs (AMD EPYC).", "r²SCAN+SOC single point with band energies, 3 runs (6 atoms, 80 k-points): from 12 s (bands at 91 k-points) to 19 s (bands at 299 k-points) on 16 vCPUs (AMD EPYC), summing to 46 s.", "BoltzTraP2, band interpolation and Boltzmann transport, 2 runs (6 atoms, 8 bands): 21 s (500 irreducible k-points) and 28 s (540 irreducible k-points) on 4 vCPUs (AMD EPYC).", "BoltzTraP2, band interpolation and search for valleys (6 atoms, 8 bands, 500 irreducible k-points): 5 s on 4 vCPUs (Intel Xeon).", "Together these used 18 vCPU-minutes."]}}